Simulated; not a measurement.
{"series": "Loss of a proton from Fe(III) with n × pyrazole, at a net charge of +3", "what_changes": "the number of ligands, n", "about": "These values are gathered from the members' own records, and the series may have further members that aren't given here. A pair of members is compared in the methods that have both. The methods disagree on it if two put it in opposite orders, each by more than any stated margin, and it's otherwise too close to tell if one is within that margin. Signs are counted likewise. A percentage is null where the mean size is within the margin. Agreement between methods doesn't show that they're right.", "quantities": [{"quantity": "pKa, with 12 outer waters", "methods_and_checks": ["Single points in def2-TZVPD and SMD water, with any CCSD(T) in a local approximation (DLPNO) and near its basis limit, on B3LYP-D4's structures and vibrations of the lowest forms that a learned potential proposed, at 25 °C. Any CCSD(T) has ωB97M-V's outer waters. All methods share their arrangements, which scatter by about 6 kJ/mol a solute, so small differences between members may be chance. Against 183 pKa values of complexes and oxoacids that were measured, or follow from measured constants, ωB97M-V's values with 12 outer waters were 1.6 powers of ten off on average (26% of their mean size), with a mean error of −0.3. The other methods' average misses were: PBE0-D3(BJ) 2.2, r²SCAN-D4 2.6, CCSD(T) 2.1 (on 81). Between like-charged cases that differ only in the ion or the ligand, the 1548 changes were off by 55% of their measured mean size, and 90% of the 1221 of a power of ten or more had the right sign. Within one oxidation state, the 563 changes were off by 80% of their measured mean size, and 85% of the 362 of a power of ten or more had the right sign. The check of ωB97M-V, whose marks were 2 powers of ten, 50% and 85%, was missed. "], "members": [{"member": "n = 1", "note": "[Fe(C₃H₄N₂)(H₂O)₅]³⁺ ⇌ [Fe(C₃H₄N₂)(OH)(H₂O)₄]²⁺ + H⁺.", "ωB97M-V": 1.6, "PBE0-D3(BJ)": 1.0, "r²SCAN-D4": 0.1}, {"member": "n = 2", "note": "[Fe(C₃H₄N₂)₂(H₂O)₄]³⁺ ⇌ [Fe(C₃H₄N₂)₂(OH)(H₂O)₃]²⁺ + H⁺.", "ωB97M-V": 0.8, "PBE0-D3(BJ)": 0.8, "r²SCAN-D4": -0.1}], "agreement": {"margin": 0.5, "all methods": {"on_each_member's_sign": {"agree": 0, "disagree": 0, "too_close_to_tell": 2}, "on_each_pair's_order": {"agree": 0, "disagree": 0, "too_close_to_tell": 1}}, "PBE0-D3(BJ) against ωB97M-V": {"on_each_member's_sign": {"agree": 2, "disagree": 0}, "on_each_pair's_order": {"agree": 0, "disagree": 0, "too_close_to_tell": 1}, "mean_difference": -0.3, "mean_absolute_difference_as_percent_of_the_mean_size": 25.0, "mean_absolute_difference_in_changes_between_members_as_percent_of_their_mean_size": 75.0}, "r²SCAN-D4 against ωB97M-V": {"on_each_member's_sign": {"agree": 0, "disagree": 0, "too_close_to_tell": 2}, "on_each_pair's_order": {"agree": 0, "disagree": 0, "too_close_to_tell": 1}, "mean_difference": -1.2, "mean_absolute_difference_as_percent_of_the_mean_size": 100.0, "mean_absolute_difference_in_changes_between_members_as_percent_of_their_mean_size": 75.0}}}, {"quantity": "pKa, with no outer waters", "methods_and_checks": ["Single points in def2-TZVPD and SMD water, with any CCSD(T) in a local approximation (DLPNO) and near its basis limit, on B3LYP-D4's structures and vibrations of the lowest forms that a learned potential proposed, at 25 °C. Each species' form was chosen by ωB97M-V, allowing for outer waters, and so needn't be its lowest without them, or in another method. Against 184 pKa values of complexes and oxoacids that were measured, or follow from measured constants, ωB97M-V's values with no outer waters were 3.7 powers of ten off on average (61% of their mean size), with a mean error of −1.6. The other methods' average misses were: PBE0-D3(BJ) 3.7, r²SCAN-D4 3.6, LC-ωPBE-D3(BJ) 3.8, CCSD(T) 4.3 (on 98). Between like-charged cases that differ only in the ion or the ligand, the 1583 changes were off by 91% of their measured mean size, and 87% of the 1256 of a power of ten or more had the right sign. Within one oxidation state, the 564 changes were off by 118% of their measured mean size, and 85% of the 363 of a power of ten or more had the right sign. The check of ωB97M-V, whose marks were 2 powers of ten, 50% and 85%, was missed. "], "members": [{"member": "n = 1", "note": "[Fe(C₃H₄N₂)(H₂O)₅]³⁺ ⇌ [Fe(C₃H₄N₂)(OH)(H₂O)₄]²⁺ + H⁺.", "ωB97M-V": -7.9, "PBE0-D3(BJ)": -5.2, "r²SCAN-D4": -7.0, "LC-ωPBE-D3(BJ)": -5.7}, {"member": "n = 2", "note": "[Fe(C₃H₄N₂)₂(H₂O)₄]³⁺ ⇌ [Fe(C₃H₄N₂)₂(OH)(H₂O)₃]²⁺ + H⁺.", "ωB97M-V": -7.2, "PBE0-D3(BJ)": -4.2, "r²SCAN-D4": -5.9, "LC-ωPBE-D3(BJ)": -4.8}], "agreement": {"margin": 0.5, "all methods": {"on_each_member's_sign": {"agree": 2, "disagree": 0}, "on_each_pair's_order": {"agree": 1, "disagree": 0}}, "PBE0-D3(BJ) against ωB97M-V": {"on_each_member's_sign": {"agree": 2, "disagree": 0}, "on_each_pair's_order": {"agree": 1, "disagree": 0}, "mean_difference": 2.85, "mean_absolute_difference_as_percent_of_the_mean_size": 37.7, "mean_absolute_difference_in_changes_between_members_as_percent_of_their_mean_size": 42.9}, "r²SCAN-D4 against ωB97M-V": {"on_each_member's_sign": {"agree": 2, "disagree": 0}, "on_each_pair's_order": {"agree": 1, "disagree": 0}, "mean_difference": 1.1, "mean_absolute_difference_as_percent_of_the_mean_size": 14.6, "mean_absolute_difference_in_changes_between_members_as_percent_of_their_mean_size": 57.1}, "LC-ωPBE-D3(BJ) against ωB97M-V": {"on_each_member's_sign": {"agree": 2, "disagree": 0}, "on_each_pair's_order": {"agree": 1, "disagree": 0}, "mean_difference": 2.3, "mean_absolute_difference_as_percent_of_the_mean_size": 30.5, "mean_absolute_difference_in_changes_between_members_as_percent_of_their_mean_size": 28.6}}}]}